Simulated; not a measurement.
{"title": "Br* + H* → HBr(g), at facing atoms of two dimer rows (Si–Br and Ge–H) on Si(001)-2×1", "sort": "recombinative desorption", "process": "epitaxy on Si from the vapour, or its doping, pretreatment or contamination", "equation": "Br* + H* → HBr(g)", "surface": "Si(001)-2×1: rows of dimers, eight to a cell. It is clean but for the reacting site. The site is facing atoms of two dimer rows (Si and Ge), of which the first bears Br and the second H. In the equation, * marks a group on the surface.", "series": [{"series": "recombinative desorption, as the reaction changes (crystal: Si; face: (001)-2×1; cover of the other sites: none; site: facing atoms of two dimer rows; site's atoms: Si and Ge)", "what_changes": "the reaction", "here": "Br* + H* → HBr(g), at facing atoms of two dimer rows (Si–Br and Ge–H)"}, {"series": "recombinative desorption, as the site changes (reaction: Br* + H* → HBr(g); crystal: Si; face: (001)-2×1; cover of the other sites: none; site's atoms: Si and Ge)", "what_changes": "the site", "here": "at facing atoms of two dimer rows (Si–Br and Ge–H)"}, {"series": "recombinative desorption, as the site's atoms change (reaction: Br* + H* → HBr(g); crystal: Si; face: (001)-2×1; cover of the other sites: none; site: facing atoms of two dimer rows)", "what_changes": "the site's atoms", "here": "at facing atoms of two dimer rows (Si–Br and Ge–H)"}, {"series": "recombinative desorption, as the cover of the other sites changes (reaction: Br* + H* → HBr(g); crystal: Si; face: (001)-2×1; at facing atoms of two dimer rows (Si–Br and Ge–H))", "what_changes": "the cover of the other sites", "here": "none"}], "method": {"slab": "The slab has 7 atomic layers, and was built at the bulk's r²SCAN+rVV10 lattice constants. Its lowest two layers are held, as is the underside's ending of H. The top's reconstruction and cover were chosen, and weren't tested against others. For this record DFT relaxed all but the 64 held atoms of the slab's 146 (GeSi₁₁₁H₃₃Br), in a periodic cell of 15.37 by 15.37 Å at 90° (2.36 nm²) that is 22.5 Å high. Any DFT that went into making the slab beforehand, as for its lattice constants, was done in our DFT code, another plane-wave PAW code.", "dft": "Plane-wave PAW DFT in VASP 6.6.1, with a cutoff of 500 eV, the single k-point (0.25, 0.25), Gaussian smearing of 0.02 eV and a dipole correction. Each gas is one molecule in a box, at the same cutoff. The PAW datasets are VASP's Br_GW, Ge_d, H_GW and Si, whose projectors are applied in real space on slabs. Structures were converged on r²SCAN+rVV10's own forces, to 0.03 eV/Å unless a doubt says otherwise, by our optimiser, in which a learned potential only chooses the next point. Each energy is then a single point from a fresh start, with its total moment held at a whole number. Where a closed shell on a slab had orbitals that polarise easily, or a narrow gap, a start with opposed moments was tried too, and a triplet if that won, if the gap was narrow or, in r²SCAN+rVV10, if one atom had filled and empty levels close together. A molecule with a small gap was tried at other total moments. Other methods began from r²SCAN+rVV10's moments, and on a slab kept an open shell's total. The lowest state is given, and that search can miss a lower one. The values in HSE06-D3(BJ), rev-vdW-DF2 and RPBE are such single points on r²SCAN+rVV10's structures, and not those methods' own minima or saddles. RPBE has no dispersion term, so can put a state that dispersion binds, as it does a large adsorbed molecule, far too high. Short launches in RPBE start each run, seed its spins, and print the charges of r²SCAN+rVV10's orbitals, which they then hold still. Their energies and forces, of which VASP can warn, aren't used.", "search": "Paths were searched with the potential PET-MAD (PET-MAD-S 1.6, learned from r²SCAN without spin), with D3(BJ) added. From 1 choice of reacting atoms it relaxed 80 poses with the bonds half made, tried to climb from 2 of them to saddles, and drove the bonds from 10 other starts, and found 10 paths, repeats included. One of the lowest paths was then tried in DFT. A lower path, or another reaction altogether, may exist.", "zero_point_terms": "They are harmonic, from the vibrations of 10 atoms at and around the reacting bonds, with all the others held. Each is for r²SCAN+rVV10's own states, and needn't suit a method whose value is between others. DFT's are from central differences of 0.03 Å, which soften the turning of an X–H, so that a free H₂'s or HF's reads up to about 200i cm⁻¹. "}, "known_errors": ["This sort of step missed our check against measurements. Against 6 measured barriers to the desorption of H₂ from Si, Ge and diamond, and of HCl and HBr from Ge, with zero-point terms added and the lowest of our mechanisms for each, r²SCAN+rVV10 was off by 0.33 eV on average (15% of their mean size), and too high in 4. On the same structures the error was 0.34 eV (15%) in HSE06-D3(BJ), 0.43 eV (19%) in rev-vdW-DF2, 0.49 eV (21%) in RPBE. Of 8 differences over 0.3 eV between those cases, r²SCAN+rVV10 had the right sign in 8, and was off by 0.63 eV (39%) on average. Most of the references rest on desorption peaks with an assumed prefactor, and are uncertain by about 15%. The largest misses, on diamond, are each for one mechanism. These checks, and any counts of repeated searches, are from calculations in our DFT code, another code. On our DFT code's structures for 81 cases, VASP's barriers and energies differed from that code's by a mean 0.016 eV in r²SCAN+rVV10 (1.4% of their mean size), by 0.009 eV or less in HSE06-D3(BJ) and RPBE (under 1%), and by 0.031 eV in rev-vdW-DF2 (3%). In the 38 quickest of 64 cases that were repeated whole, r²SCAN+rVV10's values differed by a median 0.013 eV (1%). But three of those searches ended with another path or site, and had values up to fourfold, or 1.5 eV, apart.", "In 94 random steps of this kind, a second search with two to four times the tries found a path more than 0.1 eV lower, or one with no barrier, in 6, where barriers averaged 1.0 eV. Six slower ones hadn't ended, and neither search can find a mechanism that wasn't among its routes.", "In our DFT code, a finer k-mesh moved barriers and reaction energies by under 0.01 eV on average (under 1%), and by 0.17 eV at most.", "Energies are electronic ones, extrapolated to no smearing, with no zero-point, thermal or entropy terms and no spin–orbit coupling. They hold for this slab and coverage, and the slab's size wasn't varied for this case."], "doubts": ["Some of these results are doubtful; see the notes after them."], "reacting_bonds": {"site_and_mechanism": "the two groups join and leave", "bonds_to_form": ["Br146–H145"], "bonds_to_break": ["Ge10–H145"], "bonds_free_to_break_or_stay": ["Si11–Br146"]}, "outcome": "No saddle was found. The atoms were dragged into the product's bonding, and fell out of it when they were let go. So as far as it was followed, the step needs only the rise to the products apart. The rest of the way to the gas wasn't calculated.", "values": [{"quantity": "rise with no saddle", "definition": "The energy of the products apart less that of the surface before the step. r²SCAN+rVV10 found no saddle on the way. The other methods didn't test for one.", "eV": {"r²SCAN+rVV10": 2.37, "HSE06-D3(BJ)": 2.33, "rev-vdW-DF2": 1.87, "RPBE": 1.47}, "agreement": "The slab's 3 methods with dispersion span 0.50 eV, or 21% of r²SCAN+rVV10's value.", "zero_point_term_to_add_eV": {"r²SCAN+rVV10": -0.08}}, {"quantity": "reaction energy", "definition": "The energy of the products apart less that of the surface before the step. It's negative where the step releases energy. The surface after is the lowest of 3 relaxed forms.", "eV": {"r²SCAN+rVV10": 2.37, "HSE06-D3(BJ)": 2.33, "rev-vdW-DF2": 1.87, "RPBE": 1.47}, "agreement": "The slab's 3 methods with dispersion agree on the sign, and span 0.50 eV, or 21% of r²SCAN+rVV10's value. RPBE, without dispersion, has the same sign as r²SCAN+rVV10.", "zero_point_term_to_add_eV": {"r²SCAN+rVV10": -0.08}}], "notes": ["HSE06-D3(BJ)'s exact exchange is on VASP's coarser grid (PRECFOCK = Fast). "], "states": {"about": "All of these are r²SCAN+rVV10's, unless a key names another method. An atom's number is its place in the cell, and a bonded neighbour is any atom within about 1.3 times the sum of the covalent radii, which at a saddle can be a mere contact. Energies count from the surface before the step, with any arriving gas far away. Stiff vibrations are the harmonic ones above 1300 cm⁻¹, of the atoms around the reacting bonds alone. An atom's moment is that within its Voronoi cell. A slab's gap and edges are those of the whole thin slab at its k-points, surface states and underside included, so they aren't the material's own. Those points omit Γ, so they can overstate even the slab's gap, and serve only to compare states. Where a molecule has no bound empty level, its LUMO is a state of its box. The dipole is the whole cell's, and is positive where its positive end is on top. Bader's charges are left out where their basins were doubtful, and on a slab with covalent bonds between like atoms, where their signs can mislead. Hirshfeld's are on another scale, and are usually several times smaller. ", "in_order": [{"state": "the surface before the step", "is": "a minimum", "energy_eV": 0.0, "lengths_Å": {"Br146–H145": 3.88, "Ge10–H145": 1.53, "Si11–Br146": 2.25}, "stiff_vibrations_per_cm": [2088], "bonded_neighbours_Å": {"Ge10": "H145 1.53, Si26 2.40, Si22 2.40, Si9 2.43", "Si11": "Br146 2.25, Si27 2.35, Si23 2.35, Si12 2.40", "H145": "Ge10 1.53", "Br146": "Si11 2.25"}, "hirshfeld_charges_e": {"Ge10": 0.06, "Si11": 0.07, "H145": -0.05, "Br146": -0.1}, "moments_muB": {"cell": 0.0, "Si9": 0.65, "Si12": -0.63}, "gap_eV": {"r²SCAN+rVV10": 0.59, "HSE06-D3(BJ)": 0.92}, "band_edges_from_the_vacuum_eV": {"r²SCAN+rVV10": {"highest_filled": -5.26, "lowest_empty": -4.67}, "HSE06-D3(BJ)": {"highest_filled": -5.4, "lowest_empty": -4.48}}, "dipole_e_Å": -0.33}, {"state": "the path's start", "is": "a minimum", "energy_eV": 0.0, "lengths_Å": {"Br146–H145": 3.86, "Ge10–H145": 1.53, "Si11–Br146": 2.25}}, {"state": "the path's end", "is": "no minimum, but the point to which the atoms were dragged", "energy_eV": 2.2, "lengths_Å": {"Br146–H145": 1.42, "Ge10–H145": 3.48, "Si11–Br146": 4.41}}, {"state": "the surface after the step", "is": "a minimum", "bonded_neighbours_Å": {"Ge10": "Si9 2.45, Si22 2.47, Si26 2.47", "Si11": "Si27 2.33, Si23 2.33, Si12 2.34"}, "hirshfeld_charges_e": {"Ge10": -0.06, "Si11": 0.1}, "gap_eV": {"r²SCAN+rVV10": 0.59, "HSE06-D3(BJ)": 0.95}, "band_edges_from_the_vacuum_eV": {"r²SCAN+rVV10": {"highest_filled": -5.34, "lowest_empty": -4.75}, "HSE06-D3(BJ)": {"highest_filled": -5.48, "lowest_empty": -4.53}}, "dipole_e_Å": -0.29}, {"state": "the leaving gas", "is": "a molecule of HBr", "lengths_Å": {"Br146–H145": 1.42}, "stiff_vibrations_per_cm": [2649], "bonded_neighbours_Å": {"H145": "Br146 1.42", "Br146": "H145 1.42"}, "hirshfeld_charges_e": {"H145": 0.09, "Br146": -0.09}, "homo_lumo_gap_eV": {"r²SCAN+rVV10": 6.78, "HSE06-D3(BJ)": 7.31}}]}, "structures": {"about": "Positions in Å of the reacting groups and the atoms that hold them, with the vacuum along +z. The slab is periodic in its plane, so two bonded atoms may be printed a cell apart. The minima and saddles are r²SCAN+rVV10's.", "the path's start": "Si9 0.64 7.69 14.90; Ge10 3.06 7.69 15.04; Si11 8.32 7.69 14.92; Si12 10.72 7.69 14.94; Si22 3.75 5.78 13.75; Si23 7.79 5.69 13.78; Si26 3.75 9.60 13.75; Si27 7.79 9.68 13.78; H145 3.64 7.69 16.46; Br146 7.46 7.69 16.99", "the surface after the step": "Si9 0.96 7.69 14.56; Ge10 3.26 7.69 15.40; Si11 8.67 7.69 14.53; Si12 10.90 7.69 15.25; Si22 3.75 5.87 13.81; Si23 7.79 5.66 13.80; Si26 3.75 9.51 13.81; Si27 7.79 9.72 13.80"}, "notes_on_the_results": {"doubts": ["A further relaxation, which began with an unpaired electron on each lone dangling bond, lowered the surface before the step by 0.29 eV in r²SCAN+rVV10, and the values use that form. The way to it wasn't calculated, and any other state with two such bonds may be too high by about as much."]}, "run_times": ["relaxations with the learned potential PET-MAD and D3(BJ) (146 atoms): 93 s on 8 vCPUs (AMD EPYC).", "r²SCAN+rVV10 relaxation in VASP, with the learned potential PET-MAD choosing the steps, 9 runs (144 to 148 atoms): 522 to 2,704 s each on 32 vCPUs (AMD EPYC).", "r²SCAN+rVV10 single point in VASP, after a rough start in RPBE, 11 runs (144 to 146 atoms): 1,445 to 4,847 s each on 32 vCPUs (AMD EPYC, Intel Xeon).", "search for the step's paths with the learned potential PET-MAD and D3(BJ) (146 atoms): 1,460 s on 16 vCPUs (AMD EPYC).", "r²SCAN+rVV10 search for saddles and their ends in VASP, with the learned potential PET-MAD choosing the steps (146 atoms): 44,682 s on 32 vCPUs (Intel Xeon).", "r²SCAN+rVV10 relaxation of a molecule in VASP, with the learned potential PET-MAD choosing the steps (2 atoms): 76 s on 8 vCPUs (AMD EPYC).", "r²SCAN+rVV10 single point of a molecule in VASP, after a rough start in RPBE (2 atoms): 114 s on 8 vCPUs (AMD EPYC).", "rev-vdW-DF2 single point of a molecule in VASP, after a rough start in RPBE (2 atoms): 28 s on 8 vCPUs (Intel Xeon).", "RPBE single point of a molecule in VASP, after a rough start in RPBE (2 atoms): 12 s on 8 vCPUs (Intel Xeon).", "HSE06-D3(BJ) single point of a molecule in VASP, after a rough start in RPBE (2 atoms): 18 s on 8 vCPUs (Intel Xeon).", "rev-vdW-DF2 single point in VASP, after a rough start in RPBE, 2 runs (144 to 146 atoms): 437 to 795 s each on 16 vCPUs (AMD EPYC).", "RPBE single point in VASP, after a rough start in RPBE, 2 runs (144 to 146 atoms): 308 to 653 s each on 16 vCPUs (AMD EPYC).", "HSE06-D3(BJ) single point in VASP, after a rough start in RPBE, 2 runs (144 to 146 atoms): 1,357 to 1,927 s each on 32 vCPUs (AMD EPYC).", "r²SCAN+rVV10 force constants by finite differences in VASP, 2 runs (144 to 146 atoms): 8,813 to 15,096 s each on 32 vCPUs (AMD EPYC).", "r²SCAN+rVV10 force constants by finite differences in VASP (2 atoms): 252 s on 8 vCPUs (Intel Xeon)."]}